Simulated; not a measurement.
{"formula": "CsMgSbS3", "space_group": "P2_1/m", "property": "refractive index and optical absorption", "method": {"name": "r²SCAN+rVV10 by independent particles, moved to HSE06's gap, without excitons, local fields, phonons or spin–orbit coupling", "program": "dft", "known_error": "In our tests on 54 crystals with direct gaps over 1.2 eV, it missed the refractive index measured below the gap by 3% on average, while Abbe numbers were about a quarter too high, and absorption near the edge was often only half the measured."}, "notes": ["If p, d or f levels of Sb form a band edge, spin–orbit coupling mixes them, which can brighten a weak or forbidden transition, though not one that parity forbids, and can shrink the spread between polarisations.", "The onsets share the error of HSE06's gap. In our tests on 150 semiconductors to which it gave 1 to 4 eV, HSE06 missed the measured gap by 0.3 eV on average, and was up to about 1 eV too narrow in ionic ones.", "Coordinates of k are in the reciprocal axes of the conventional cell.", "The remaining notes are on the crystal's structure and ground state.", "The gap in r²SCAN+rVV10 is typically 20 to 30% too narrow, by our tests."], "caution": "Some of these results are doubtful; see the notes after them.", "values": {"refractive_index_at_long_wavelengths": 2.34, "electronic_permittivity": 5.49, "refractive_index_at_589_nm": 2.56, "refractive_index_at_589_nm_by_polarisation": {"at 8° from c": 2.24, "nearly perpendicular to the bc plane": 2.63, "along b": 2.78}, "birefringence_at_long_wavelengths": 0.365, "birefringence_at_589_nm": 0.537, "abbe_number": null, "onset_of_direct_absorption_at_1_per_μm_eV": 2.63, "onset_above_band_gap_eV": 0.31, "onset_of_direct_absorption_at_10_per_μm_eV": 3.16, "direct_absorption_at_589_nm_per_μm": 0, "efficiency_of_an_ideal_solar_cell_0.5_μm_thick_by_direct_absorption_percent": 8.7}, "structure": {"cell": {"a": 9.494, "b": 4.069, "c": 10.014, "beta": 106.19}, "sites": [["Cs", "2e", 0.1803, 0.25, 0.2189], ["Sb", "2e", 0.6494, 0.25, 0.1338], ["Mg", "2e", 0.0984, 0.25, 0.6024], ["S", "2e", 0.1574, 0.25, 0.8584], ["S", "2e", 0.5671, 0.25, 0.8802], ["S", "2e", 0.829, 0.25, 0.4934]], "relaxed_in": "r²SCAN+rVV10", "starting_structure": "a guess, made by putting other elements into a known structure and scaling its cell"}, "ground_state": {"method": "r²SCAN+rVV10", "program": "dft", "energy_above_hull_meV_per_atom": 83, "magnetic_order": "none"}, "notes_on_the_results": {"notes": ["Every transition is moved up by 0.44 eV, which makes the least direct gap 2.56 eV, as in HSE06. The band gap in HSE06 is 2.32 eV, and without phonons nothing is absorbed between the two.", "The transition across r²SCAN+rVV10's least direct gap, at the zone-boundary point k = (0.5, 0, 0), is forbidden or nearly so: its Kane energy 2|p|²/m is under 0.01 eV. The first transition at that point whose mean Kane energy is 1 eV or more lies 0.05 eV higher.", "Some polarisation reaches 1 per μm at 2.60 eV, and at 3.12 eV all of them do, a spread of 0.51 eV. The first polarisation lies nearly perpendicular to the bc plane and the last nearly perpendicular to the ab plane, 75° apart.", "Up to 10 eV, the mean ε₂, smoothed by 0.1 eV, has peaks of 5.8 at 3.5 eV, 8.5 at 4.4 eV, 5.4 at 5.5 eV and 4.9 at 7.3 eV.", "The mean index rises by 0.2582 from 656 to 486 nm, for an Abbe number of 6.1, which doesn't count, since the crystal absorbs at or near those wavelengths.", "Sunlight (AM1.5G) offers 8.7 mA/cm² above the band gap of 2.32 eV, of which a film 500 nm thick on a mirror, with no reflection at its front, absorbs 4.7 by direct transitions. With only the radiative loss of a perfect absorber with that gap, a film's efficiency would be 8.7%.", "Spin–orbit coupling, which is left out, narrows the least direct gap by 0.06 eV, and may move the onsets by as much."]}, "run_times": {"this_property": ["HSE06 single point with band energies (12 atoms, 30 k-points, bands at 7 k-points): 26 s on 16 vCPUs (Intel Xeon).", "r²SCAN+rVV10 single point with independent-particle optics (12 atoms, 48 k-points, 117 bands, k·p interpolation between the k-points): 84 s on 4 vCPUs (Intel Xeon).", "r²SCAN+rVV10 single point with independent-particle optics (12 atoms, 48 k-points, 1 k-point for the optics, 24 empty bands): 40 s on 4 vCPUs (Intel Xeon).", "Together these used 15 vCPU-minutes."]}}